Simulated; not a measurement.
{"formula": "Sr2Ru2Ga2C", "space_group": "C2/m", "property": "Mössbauer parameters", "of": {"nucleus": "99Ru"}, "method": {"name": "r²SCAN", "program": "dft", "known_error": "In our tests its isomer shifts missed 11 measured ones by 0.06 mm/s on average, of a range of 1.9."}, "notes": ["The parameters are for atoms at rest. Velocities are for the γ ray of 89.4 keV. The coupling is eQVzz, for the excited level's tabulated quadrupole moment Q of +231 mb (Stone, IAEA, INDC(NDS)-0833, 2021).", "The isomer shift is against Ru metal, from the density at the nucleus by a straight line that is fitted to the measured shifts of 11 sites. Four of those are complex ions, which we calculated in salts of our own choice. We haven't compared this nucleus's calculated couplings with measured ones."], "values": {"sites": {"Ru": {"isomer_shift_mm_per_s": -0.17, "quadrupole_coupling_mm_per_s": 0.43, "Vzz_1e21_V_per_m2": 5.58, "asymmetry": 0.29, "Vzz_axis": "at 23° to its shortest bond (to C)"}}}, "structure": {"cell": {"a": 11.515, "b": 4.34, "c": 7.595, "beta": 130.02}, "sites": [["Sr", "4i", 0.4384, 0, 0.6968], ["Ru", "4i", 0.1901, 0, 0.0838], ["Ga", "4i", 0.1806, 0, 0.7453], ["C", "2a", 0, 0, 0]], "relaxed_in": "r²SCAN", "starting_structure": "a calculated one from the Alexandria database"}, "ground_state": {"method": "r²SCAN", "program": "dft", "energy_above_hull_meV_per_atom": 0, "magnetic_order": "none"}, "notes_on_the_results": {"notes": ["By Löwdin's projections, Ru's d orbitals hold 7.34 electrons, and dxy + dx²−y² − (dxz + dyz)/2 − dz² is +0.26, with z along the axis of Vzz. These counts move charge from anions to cations, so they compare only between sites with like neighbours, and to about 0.03 electron. A positive imbalance makes Vzz more positive, but uneven p orbitals, which aren't counted, often outweigh it."]}, "run_times": {"this_property": ["r²SCAN single point with electric field gradients, 2 runs (7 atoms): 17 s (1,350 k-points) and 31 s (2,688 k-points) on 16 vCPUs (AMD EPYC).", "r²SCAN single point (7 atoms, 672 k-points): 15 s on 16 vCPUs (AMD EPYC).", "Together these used 17 vCPU-minutes."]}}